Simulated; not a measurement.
{"formula": "MgSeO4", "space_group": "Cmcm", "property": "band gap under pressure", "method": {"name": "r²SCAN, from cells of slightly less and more volume with the shape and atoms relaxed, at 0 K", "program": "dft", "known_error": "In our tests of r²SCAN on nine mostly stiff crystals without moments, the gap's dE/d ln V was on average 1.0 eV from the measured one and its dE/dP 7 meV per GPa, though a soft crystal's error per GPa can be many times that."}, "notes": ["The remaining notes are on the crystal's structure and ground state.", "The gap in r²SCAN is typically 20 to 30% too narrow, by our tests."], "caution": "Some of these results are doubtful; see the notes after them.", "values": {"gap_slope_with_pressure_meV_per_GPa": 24.7, "gap_slope_with_log_volume_eV": -1.56, "least_direct_gap_slope_with_log_volume_eV": null, "hydrostatic_bulk_modulus_GPa": 63.2}, "structure": {"cell": {"a": 5.441, "b": 8.197, "c": 6.504}, "sites": [["Mg", "4a", 0, 0, 0], ["Se", "4c", 0, 0.3517, 0.25], ["O", "8f", 0, 0.2444, 0.0406], ["O", "8g", 0.2472, 0.4717, 0.25]], "relaxed_in": "r²SCAN", "starting_structure": "a calculated one from the Materials Project"}, "ground_state": {"method": "r²SCAN", "program": "dft", "energy_above_hull_meV_per_atom": 0, "band_gap_eV": 4.03, "magnetic_order": "none"}, "notes_on_the_results": {"notes": ["With 2% less and more volume (steps of 0.02 in ln V), and the shape and atoms relaxed, the pressure changes by +1.32 and −1.20 GPa, which is a bulk modulus of 63.2 GPa. Each 1% of volume changes a by 0.11%, b by 0.37% and c by 0.52%.", "The r²SCAN gap changes by +32 meV when squeezed and by −30 meV when stretched, so dE/d ln V is −1.56 eV and dE/dP is 24.7 meV per GPa.", "The least direct gap changes by +28 meV when squeezed and by −44 meV when stretched. Those make no single slope. The squeezed side alone gives a dE/d ln V of −1.42 eV and the stretched side −2.19, and neither counts as a result."]}, "run_times": {"this_property": ["r²SCAN relaxation in a fixed cell, 6 runs (12 atoms, 320 k-points): from 6 s (1 step) to 13 s (5 steps) on 16 vCPUs (AMD EPYC), summing to 57 s.", "r²SCAN single point with band energies, 3 runs (12 atoms, 60 k-points, bands at 54 k-points): 10 to 12 s each on 4 vCPUs (AMD EPYC), summing to 33 s.", "Together these used 17 vCPU-minutes."]}}